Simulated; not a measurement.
{"material": "amorphous SiO₂/largely crystalline HfO₂ with an oxide layer of 75% Sr and 25% Ga", "family": "dipole layers between amorphous silica and largely crystalline hafnia", "design": {"dopant": "Sr", "codopant": "Ga", "share": 25}, "added_cations_1e14_per_cm2": {"Ga": 1.81, "Sr": 5.44}, "method": "Learned potentials made this structure. NEP89 quenched the two films, and PET-MAD relaxed them, and then, with every mass set to 25 u, melted the middle of the stack at 5000 K, held it at 3200 K for 4.5 ps, cooled it to 1400 K in 9 ps and then to 100 K, and relaxed it. r²SCAN at 500 eV (PAW, Γ point, dipole correction) then relaxed it for up to 12 steps, towards 0.12 eV/Å. Atoms tagged 0 stayed where the potentials put them, and those tagged 2 moved as one body. The undoped stacks' and crystalline oxides' values were calculated beforehand in the DFT code, with the same PAW files. A threshold shift is the vacuum step of a blank, which is the same stack with a layer of HfO₂, less this stack's.", "check_against_measurements": "This method missed its check: for six elements, differences between mean shifts were 0.32 V off, where 0.25 was allowed and predicting no change gives 0.44. That supports a large change's direction, and not its size. The other quantities are unchecked. No measured shift was compared for Ga. Measured with Sr alone, in other stacks: the most negative of five caps of unknown dose (Kirsch et al., Applied Physics Letters, 2008), whose shifts were 0.25 to 0.6 V in size (Sivasubramani et al., VLSI Symposium 2007).", "limits": "There is no silicon channel, gate metal or fixed charge, and the layer was put at the interface by hand. The potentials have no explicit long-range electrostatics. PET-MAD's energies favour large dipoles more than r²SCAN's do, so it probably exaggerates differences between layers. The slab's free faces can set its gap. The melt's height is fixed by an assumed volume for each oxide, which the added thickness mostly repeats.", "note": "This is one small glass. Its step scatters from glass to glass by 0.6 to 1.2 V, depending on the layer, so only the mean of many is a prediction. A state's shares are as the DFT code divides it among the atoms, and another division would give other shares.", "zero_of_the_shifts": "The blank only adds HfO₂ to HfO₂, which should shift nothing, yet its vacuum step lies 0.26 ± 0.05 V from that of the stack with no layer, for an unknown cause. So the zero of these shifts is unsure by about that much, and those from the blank were mostly more negative than the measured ones.", "threshold_shift_of_all_cells_V": {"mean": -0.777, "standard_error": 0.074, "cells": 128, "mean_from_the_stack_with_no_layer": -0.512}, "r2SCAN": {"vacuum_step_hafnia_less_silica_eV": -1.403, "slab_gap_eV": 3.742, "highest_filled_state_shares": {"Si": 0.0, "O": 0.94, "Hf": 0.0, "Ga": 0.03, "Sr": 0.02}, "lowest_empty_state_shares": {"Si": 0.0, "O": 0.41, "Hf": 0.58, "Ga": 0.0, "Sr": 0.0}, "threshold_shift_V": 0.007, "largest_force_left_eV_per_angstrom": 0.658, "dopants": {"Ga": {"effective_coordination_number": 3.79, "oxygen_bond_angstrom": 1.873, "share_of_its_oxygens_on_Si": 0.5, "share_of_its_oxygens_on_Hf": 0.38}, "Sr": {"effective_coordination_number": 5.43, "oxygen_bond_angstrom": 2.563, "share_of_its_oxygens_on_Si": 0.38, "share_of_its_oxygens_on_Hf": 0.62}}, "Si_O_Si_bridges": 43, "oxygens_on_one_Si": 10, "O_O_bonds": 0}, "structure_from_the_learned_potentials": {"cell_angstrom": [10.5, 10.5, 29.0], "elements": "Si O O Si O O O O O O O O O O Si O O O O Si O Si O Si O O O Si O O Si O Si Si O O O O O Si O O Si Si Si Si Si O O O O O O Si Si O O O Si Si Si Si O O O O O O Si Si O O O O Hf O O Hf Hf O O Hf O O O O O Hf Hf O O Hf Hf O O Hf O O O O O Hf O O O Hf Hf Hf O O Hf O O O Hf O O O O O O O O Hf O Hf Hf Hf Hf O O O O O O O O Hf Hf Hf Hf O O O Ga Ga O O Sr O O O Sr O Sr O O Sr O Sr Sr", "tags": "10011111001101001000000010101101100110010001010000011001001111001111100122122122222111111222112121112121222112121222112211221121211122121222111111111111111111111", "positions_angstrom": [[5.462, 4.934, 9.979], [6.033, 1.217, 6.396], [3.886, 8.082, 8.712], [4.427, 7.39, 15.055], [8.129, 2.022, 11.463], [9.275, 7.117, 10.889], [9.918, 0.516, 10.098], [6.856, 4.146, 10.471], [4.447, 2.524, 8.122], [1.002, 2.716, 5.359], [4.055, 8.963, 15.194], [9.453, 4.212, 11.63], [8.086, 0.843, 8.082], [1.289, 7.77, 9.748], [3.244, 1.565, 8.652], [6.092, 9.52, 7.928], [1.847, 3.789, 11.653], [9.304, 9.105, 8.131], [6.905, 5.936, 6.124], [1.547, 9.244, 5.963], [5.449, 5.414, 8.375], [9.769, 4.477, 8.592], [0.288, 3.91, 7.491], [2.596, 6.413, 6.086], [7.192, 8.277, 12.009], [10.462, 9.365, 5.684], [7.653, 9.933, 10.168], [6.982, 0.121, 7.098], [5.094, 4.697, 13.193], [4.21, 4.014, 10.426], [2.14, 1.703, 5.974], [1.045, 6.524, 11.97], [5.736, 6.065, 12.629], [4.805, 9.402, 8.899], [7.857, 9.764, 6.03], [8.986, 3.271, 9.282], [5.182, 7.291, 13.552], [8.753, 5.523, 7.901], [1.642, 5.239, 5.488], [3.233, 2.987, 11.284], [5.622, 3.816, 6.223], [9.032, 7.354, 6.067], [8.516, 5.862, 6.337], [8.373, 7.215, 12.242], [4.952, 2.414, 6.572], [9.496, 1.022, 11.618], [9.152, 8.893, 6.495], [4.192, 6.049, 6.066], [2.104, 0.169, 5.422], [2.278, 7.878, 5.381], [9.487, 4.816, 5.476], [2.806, 1.849, 10.157], [9.14, 10.328, 12.584], [5.515, 5.344, 6.739], [2.284, 7.912, 8.463], [5.183, 9.422, 10.497], [2.138, 6.531, 7.641], [2.01, 1.713, 7.61], [8.816, 10.323, 9.125], [0.335, 6.668, 10.524], [0.366, 3.613, 12.328], [8.306, 3.472, 10.73], [3.814, 0.082, 8.49], [1.738, 9.137, 7.566], [0.2, 5.353, 9.608], [5.457, 3.613, 15.505], [5.461, 6.217, 11.013], [6.175, 0.055, 12.572], [6.61, 9.632, 11.351], [0.465, 4.179, 5.901], [3.65, 2.209, 5.624], [7.42, 5.978, 12.83], [7.33, 10.12, 23.575], [2.082, 3.108, 23.592], [7.666, 1.707, 19.512], [2.082, 10.113, 23.58], [4.525, 6.606, 23.641], [2.499, 8.284, 19.475], [5.954, 3.109, 22.1], [9.769, 3.112, 23.638], [7.329, 3.116, 23.568], [0.709, 10.114, 22.108], [9.771, 6.616, 23.632], [9.98, 10.241, 15.645], [4.868, 1.324, 17.58], [7.676, 0.894, 15.237], [3.115, 2.54, 19.388], [7.772, 5.126, 19.502], [0.313, 6.495, 17.963], [2.082, 6.616, 23.59], [4.525, 3.103, 23.636], [0.711, 3.115, 22.117], [2.459, 4.458, 19.462], [8.648, 3.379, 19.738], [10.094, 4.863, 21.823], [5.611, 3.237, 17.401], [2.118, 8.361, 21.628], [0.585, 10.02, 20.069], [6.162, 10.468, 19.911], [2.965, 10.37, 19.323], [7.366, 8.363, 21.623], [0.775, 4.256, 15.69], [10.093, 8.365, 21.817], [10.325, 6.063, 16.056], [2.121, 4.866, 21.635], [8.624, 8.364, 23.205], [3.374, 1.356, 23.213], [4.519, 1.102, 19.496], [0.846, 6.744, 19.967], [7.368, 4.871, 21.619], [1.351, 1.29, 19.38], [4.525, 10.106, 23.639], [8.917, 6.523, 18.65], [9.771, 10.114, 23.631], [8.621, 1.364, 23.202], [7.365, 1.364, 21.617], [9.798, 3.08, 16.104], [4.246, 8.307, 18.374], [10.093, 1.367, 21.818], [4.838, 1.357, 21.817], [8.765, 0.368, 18.524], [3.296, 6.218, 15.023], [4.843, 4.86, 21.826], [3.374, 8.356, 23.214], [5.89, 2.822, 19.835], [4.956, 6.411, 18.35], [8.621, 4.863, 23.205], [8.506, 9.781, 14.47], [5.955, 10.109, 22.106], [0.849, 3.167, 20.049], [2.557, 3.505, 15.288], [1.669, 9.105, 13.705], [2.118, 1.368, 21.629], [4.842, 8.357, 21.823], [3.331, 6.362, 19.627], [7.331, 6.615, 23.584], [7.414, 2.302, 17.563], [0.712, 6.614, 22.114], [5.96, 6.61, 22.111], [3.377, 4.857, 23.219], [9.206, 1.325, 16.728], [5.415, 6.942, 16.313], [1.352, 8.181, 17.8], [6.712, 5.008, 17.826], [0.693, 7.781, 13.197], [3.963, 4.48, 14.741], [0.142, 1.983, 12.234], [9.35, 7.675, 13.485], [5.813, 9.63, 16.818], [0.315, 4.282, 13.763], [4.136, 4.545, 18.093], [1.341, 4.8, 17.821], [3.695, 10.093, 12.71], [3.925, 2.155, 12.468], [6.252, 2.327, 13.456], [6.217, 6.475, 19.942], [0.73, 1.213, 17.55], [1.812, 9.89, 16.109], [7.572, 8.508, 15.59], [7.827, 6.165, 15.688], [8.926, 8.803, 19.676]]}, "structure_after_r2SCAN": {"cell_angstrom": [10.5, 10.5, 29.0], "elements": "Si O O Si O O O O O O O O O O Si O O O O Si O Si O Si O O O Si O O Si O Si Si O O O O O Si O O Si Si Si Si Si O O O O O O Si Si O O O Si Si Si Si O O O O O O Si Si O O O O Hf O O Hf Hf O O Hf O O O O O Hf Hf O O Hf Hf O O Hf O O O O O Hf O O O Hf Hf Hf O O Hf O O O Hf O O O O O O O O Hf O Hf Hf Hf Hf O O O O O O O O Hf Hf Hf Hf O O O Ga Ga O O Sr O O O Sr O Sr O O Sr O Sr Sr", "tags": "10011111001101001000000010101101100110010001010000011001001111001111100122122122222111111222112121112121222112121222112211221121211122121222111111111111111111111", "positions_angstrom": [[5.47, 4.931, 9.948], [6.033, 1.217, 6.396], [3.886, 8.082, 8.712], [4.495, 7.607, 14.835], [8.146, 1.994, 11.405], [9.31, 7.181, 10.892], [9.962, 0.525, 10.034], [6.829, 4.102, 10.472], [4.447, 2.524, 8.122], [1.002, 2.716, 5.359], [4.183, 9.196, 14.928], [9.425, 4.197, 11.607], [8.086, 0.843, 8.082], [1.345, 7.745, 9.79], [3.244, 1.565, 8.652], [6.092, 9.52, 7.928], [1.829, 3.812, 11.52], [9.304, 9.105, 8.131], [6.905, 5.936, 6.124], [1.547, 9.244, 5.963], [5.449, 5.414, 8.375], [9.769, 4.477, 8.592], [0.288, 3.91, 7.491], [2.596, 6.413, 6.086], [7.207, 8.332, 11.967], [10.462, 9.365, 5.684], [7.656, 9.989, 10.158], [6.982, 0.121, 7.098], [5.032, 4.842, 12.972], [4.198, 4.042, 10.387], [2.14, 1.703, 5.974], [0.998, 6.484, 12.066], [5.761, 6.183, 12.471], [4.805, 9.402, 8.899], [7.857, 9.764, 6.03], [8.975, 3.262, 9.25], [5.165, 7.448, 13.312], [8.753, 5.523, 7.901], [1.642, 5.239, 5.488], [3.229, 3.014, 11.243], [5.622, 3.816, 6.223], [9.032, 7.354, 6.067], [8.516, 5.862, 6.337], [8.403, 7.302, 12.225], [4.952, 2.414, 6.572], [9.522, 1.019, 11.544], [9.152, 8.893, 6.495], [4.192, 6.049, 6.066], [2.104, 0.169, 5.422], [2.278, 7.878, 5.381], [9.487, 4.816, 5.476], [2.816, 1.836, 10.155], [9.186, 10.305, 12.486], [5.515, 5.344, 6.739], [2.284, 7.912, 8.463], [5.193, 9.42, 10.48], [2.138, 6.531, 7.641], [2.01, 1.713, 7.61], [8.826, 10.327, 9.111], [0.366, 6.675, 10.597], [0.374, 3.611, 12.219], [8.295, 3.454, 10.694], [3.814, 0.082, 8.49], [1.738, 9.137, 7.566], [0.172, 5.369, 9.633], [5.636, 3.907, 15.261], [5.532, 6.29, 10.857], [6.126, 0.121, 12.51], [6.609, 9.68, 11.332], [0.465, 4.179, 5.901], [3.65, 2.209, 5.624], [7.418, 6.05, 12.763], [7.526, 10.494, 23.204], [2.278, 3.483, 23.221], [7.849, 2.066, 19.182], [2.279, 10.488, 23.209], [4.722, 6.98, 23.27], [2.657, 8.687, 19.113], [6.151, 3.484, 21.729], [9.966, 3.487, 23.267], [7.526, 3.491, 23.197], [0.906, 10.489, 21.737], [9.968, 6.99, 23.261], [10.247, 10.662, 15.451], [4.982, 1.655, 17.251], [7.847, 1.052, 15.019], [3.286, 2.906, 19.035], [8.008, 5.51, 19.133], [0.55, 6.92, 17.512], [2.278, 6.99, 23.219], [4.722, 3.478, 23.265], [0.908, 3.49, 21.746], [2.639, 4.831, 19.118], [8.809, 3.754, 19.37], [10.291, 5.238, 21.452], [5.739, 3.563, 17.155], [2.315, 8.736, 21.257], [0.796, 10.368, 19.689], [6.361, 10.836, 19.526], [3.122, 10.741, 18.945], [7.563, 8.738, 21.252], [0.987, 4.461, 15.516], [10.289, 8.74, 21.446], [10.876, 6.504, 15.449], [2.318, 5.241, 21.264], [8.821, 8.739, 22.834], [3.57, 1.731, 22.842], [4.673, 1.448, 19.169], [0.97, 7.177, 19.533], [7.564, 5.246, 21.248], [1.506, 1.68, 18.997], [4.721, 10.481, 23.268], [9.137, 6.823, 18.092], [9.968, 10.489, 23.26], [8.818, 1.738, 22.831], [7.561, 1.739, 21.246], [9.796, 3.621, 16.052], [4.433, 8.673, 18.052], [10.29, 1.742, 21.447], [5.035, 1.732, 21.446], [9.121, 0.836, 18.28], [3.376, 6.418, 14.902], [5.04, 5.235, 21.454], [3.57, 8.73, 22.843], [6.041, 3.173, 19.487], [5.129, 6.78, 18.058], [8.818, 5.238, 22.834], [8.798, 9.901, 14.448], [6.152, 10.484, 21.735], [1.027, 3.552, 19.685], [2.73, 3.638, 15.142], [1.615, 9.012, 13.693], [2.314, 1.743, 21.258], [5.038, 8.732, 21.452], [3.486, 6.75, 19.297], [7.528, 6.99, 23.213], [7.517, 2.548, 17.244], [0.909, 6.989, 21.742], [6.157, 6.985, 21.74], [3.573, 5.232, 22.848], [9.351, 1.741, 16.443], [5.578, 7.211, 16.017], [1.566, 8.601, 17.407], [6.888, 5.299, 17.539], [0.742, 7.435, 13.639], [4.07, 4.69, 14.571], [0.164, 1.979, 12.17], [9.295, 7.712, 13.535], [5.979, 9.968, 16.52], [0.389, 4.246, 13.662], [4.291, 4.922, 17.781], [1.503, 5.195, 17.495], [3.604, 10.026, 12.532], [3.898, 2.204, 12.449], [6.236, 2.394, 13.29], [6.461, 6.875, 19.582], [0.975, 1.768, 17.147], [2.058, 10.317, 15.772], [7.97, 8.764, 15.82], [7.999, 6.386, 15.481], [9.131, 9.149, 19.24]]}, "run_times": ["melt and quench of 2 cells with the learned potential PET-MAD, 64 runs (161 atoms): 2,079 to 7,228 s each on 4 vCPUs (AMD EPYC, Intel Xeon).", "r²SCAN relaxation, 128 runs (161 atoms): 100 to 903 s each on 16 vCPUs (AMD EPYC, Intel Xeon).", "HSE06 single point, 4 runs (161 atoms): 386 to 603 s each on 16 vCPUs (AMD EPYC)."]}